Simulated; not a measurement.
{"what": "Modifying a surface, as before an etch: added H, on bare HfN(100)", "coverage": "16 H atoms in the cell, which is 19.6 per nm², or 2 for each (1×1) cell of the unreconstructed face", "series": "The coverage changes, through 1, 2, 4, 6, 8, 12, 16 and 24 in the cell.", "method": "Plane-wave PAW DFT in our DFT code, with a smooth cutoff centred on 570 eV, a shifted 4×4 mesh, a dipole correction, and Gaussian smearing of 0.2 eV, extrapolated to zero. Slabs and gases were relaxed in r²SCAN+rVV10. RPBE and rev-vdW-DF2 are single points on the r²SCAN+rVV10 structures and lattice, and of those only rev-vdW-DF2 has dispersion. The cell keeps the untreated lattice, so a modified layer can be strained. Energies have no zero-point, thermal or spin–orbit terms, and none is a barrier. Each slab's energy had a search for lower electronic states, spin-polarised ones included. Each gas is the lowest of a few shapes, in each functional's own lowest spin, which needn't be the measured ground state.", "starting_surface": "Hf₃₂N₃₂, over 81.5 Å². The slab was cut from the bulk crystal, with 4 atomic layers. The lowest 2 are held at the bulk's places.", "search": "Basin hopping with short anneals, on the learned potentials PET-MAD-XS and PET-MAD-S (1.6), which have no spin, tried 23,279 structures, with the added atoms on the surface, in its bonds and beneath it. From the lowest, 200 more were tried on another learned potential. The lowest structures on like materials, at a lower coverage (repeated at other sites), at a neighbouring coverage (after a further search) and with other added elements were also tried here, first on a learned potential. The structure shown was missed by this coverage's own search, and found by a further search from a neighbouring coverage's lowest. The surface's own atoms could move, but none was added or lost. A structure didn't count if a molecule had come off (but for a hydride that hydrogen bonds hold), if two like added atoms had bonded, if one lay among the held atoms, or if it stood over 6 Å above the starting top. DFT calculated 24 of them and relaxed 14, with PET-MAD-S choosing the optimiser's steps. DFT ranked them without spin, apart from the few that had a search for lower states. The lowest in this cell needn't be the real surface's form, nor one that it can reach.", "known_errors": "This surface's values haven't been checked against measurements. On elemental metals, r²SCAN+rVV10 overbound 14 measured adatoms by a mean 12% of their bonds (0.41 eV), and RPBE erred by 5%. Against nine measured enthalpies of reactions among main-group gases, the bare electronic energies were off by a mean 2% (0.16 eV) in r²SCAN+rVV10, 8% in RPBE, 5% in rev-vdW-DF2 and 2% in HSE06. Against four of tungsten's fluorides, which also lack spin–orbit coupling, r²SCAN+rVV10 overbound by a mean 7% (0.9 eV). Removal energies haven't been checked against measurements, and aren't etch rates. They can jump by several eV between coverages, with how well the hole heals. Of about 1,600 whose remaining atoms another calculation also reached, a fifth were over 10% lower with the rest in its lowest known form. RPBE's removal energies can be far below the others'. In one test each on Si, TiN and HfO₂, relaxing the slabs in RPBE at its own volume raised them by 1, 5 and 19% (up to 0.65 eV), which closed under a fifth of that difference. A second search, twice as hard and from another seed, ended over 0.05 eV a cell above or below the first in 3 of 78 plain overlayers, and in 33 of 76 rebuilt layers. Those 33 differed by a median 3% of the mean reaction energy (0.04 eV), and four by over 10%. On the same structures and one k-point, VASP differed from our DFT code by a mean 0.7% in both 173 reaction energies (0.01 eV) and 100 removal energies (0.03 eV). Lower structures can still have been missed. A rebuilt layer's shift of levels depends on the structure that its search ended in, which all the methods share. In 76 such layers a second search moved it by a mean 22% (0.24 eV) in r²SCAN+rVV10, and by up to 2 eV, with a change of sign. It moved 78 plain overlayers' shifts by a mean 4%, and seven of those by 0.05 to 0.5 eV.", "doubts": ["Some of these results are doubtful; see the notes after them."], "lowest_structure_in_r²SCAN+rVV10": "Back bonds broken in the cell: 8. Added atoms that lie beneath a neighbour, other than H on N, O or a halogen: 2. New bonds among the surface's own atoms: 1 Hf–N.", "reaction_energies_eV (negative is downhill)": [{"reaction": "1/2 H₂(g) → H(surface)", "mean_from_the_starting_surface": {"r²SCAN+rVV10": -0.31, "RPBE": -0.09, "rev-vdW-DF2": -0.17}, "methods_on_its_sign": "they agree", "mean_from_12_to_16_in_the_cell": {"r²SCAN+rVV10": -0.02, "RPBE": 0.15, "rev-vdW-DF2": 0.03}}, {"reaction": "H(g) → H(surface)", "mean_from_the_starting_surface": {"r²SCAN+rVV10": -2.64, "RPBE": -2.38, "rev-vdW-DF2": -2.6}, "methods_on_its_sign": "they agree"}], "taking_off_an_atom": {"about": "The energy to take one atom of the surface into the gas, alone or with ligands from within 5 Å. PET-MAD-S ranked up to 12 unlike atoms that have enough within that reach, mostly with only their own and the nearest others, and DFT relaxed what the easiest of those left behind. That had no further search, so each value is an upper bound on its reaction's energy in this cell. A lone atom was taken from a modified site. Bonds and moves are net changes, since a like atom can drop into the hole. Only these products were tried.", "from_this_surface": [{"leaves_as": "Hf(g)", "its_unpaired_electrons_in_r²SCAN+rVV10": 2, "energy_eV": {"r²SCAN+rVV10": 10.61, "RPBE": 8.83, "rev-vdW-DF2": 10.39}, "methods_on_the_sign": "they agree", "bonds_cut": {"Hf–N": 5, "Hf–H": 3}, "net_bonds_gained_by_the_rest": {"H–H": 1}, "atoms_tried": 7, "largest_move_of_the_rest_Å": 2.18, "doubts": ["Some of these results are doubtful; see the notes after them."], "notes_on_the_results": {"doubts": ["It's magnetic in r²SCAN+rVV10 (1.1 μB over all atoms) but hardly or not at all in RPBE, so that may be r²SCAN's known excess of magnetism."]}}, {"leaves_as": "NH₃(g)", "its_unpaired_electrons_in_r²SCAN+rVV10": 0, "energy_eV": {"r²SCAN+rVV10": 2.35, "RPBE": 1.5, "rev-vdW-DF2": 1.97}, "methods_on_the_sign": "they agree", "bonds_cut": {"Hf–N": 2, "Hf–H": 2}, "net_bonds_gained_by_the_rest": {"Hf–N": 1}, "its_ligands": "It had 2 of its 3 ligands, and took 1 from other atoms.", "atoms_tried": 8, "largest_move_of_the_rest_Å": 0.46, "doubts": ["Some of these results are doubtful; see the notes after them."], "notes_on_the_results": {"doubts": ["It's magnetic in r²SCAN+rVV10 (1.2 μB over all atoms) but hardly or not at all in RPBE, so that may be r²SCAN's known excess of magnetism."]}}], "from_the_starting_surface": [{"leaves_as": "Hf(g)", "its_unpaired_electrons_in_r²SCAN+rVV10": 2, "energy_eV": {"r²SCAN+rVV10": 8.68, "RPBE": 7.59, "rev-vdW-DF2": 8.72}, "methods_on_the_sign": "they agree", "bonds_cut": {"Hf–N": 5}, "atoms_tried": 1, "largest_move_of_the_rest_Å": 0.16}]}, "the_modified_layer": {"about": "All in r²SCAN+rVV10, as means over each group. For the surface's own atoms, two numbers are the values before and after the modification. Bonds are judged by distance. A back bond joins two of the starting surface's atoms, other than H and terminal groups, and counts as broken once it's 25% longer or another atom has gone into it. ICOHP (more negative for a stronger covalent bond, and not a bond energy) and the bond order ICOBI come from our DFT code's own, still provisional projection, and compare only between bonds of the same elements. Bader's charges are left out where their basins are in doubt. Löwdin's depend on the projection, and show only trends.", "added_atoms": [{"atoms": "12 H, bonded to 2 Hf", "height_over_those_Å": 1.2, "Bader_charge_e": -0.52, "Löwdin_charge_e": -0.19, "H–Hf": {"length_Å": 2.006, "range_Å": [1.96, 2.12], "ICOHP_eV": -2.37, "ICOBI": 0.4}}, {"atoms": "2 H, bonded to 3 Hf, with at least one of those over 0.6 Å above it", "height_over_those_Å": 0.1, "Bader_charge_e": -0.6, "Löwdin_charge_e": -0.18, "H–Hf": {"length_Å": 1.991, "range_Å": [1.96, 2.02], "ICOHP_eV": -2.06, "ICOBI": 0.26}}, {"atoms": "2 H, bonded to 1 N", "height_over_those_Å": 0.6, "Bader_charge_e": 0.39, "Löwdin_charge_e": 0.33, "H–N": {"length_Å": 1.016, "ICOHP_eV": -8.94, "ICOBI": 0.86}}], "lowest_and_highest_added_atom_over_the_starting_top_Å": [-0.5, 2.56], "mean_distance_to_the_nearest_like_added_atom_Å": {"H": 2.09}, "the_surface's_atoms": [{"atoms": "2 Hf, bonded to 2 H of the added atoms", "rise_Å": 0.2, "Bader_charge_e": [1.99, 2.2], "change_of_Löwdin_charge_e": 0.14, "back_bonds_an_atom": {"before": 5.5, "kept": 5.0, "broken": 0.5}, "kept_back_bonds": {"to": "N", "length_Å": [2.247, 2.277], "ICOHP_eV": [-3.81, -3.76], "ICOBI": [0.51, 0.516]}}, {"atoms": "4 Hf, bonded to 3 H of the added atoms", "rise_Å": 0.51, "Bader_charge_e": [2.04, 2.29], "change_of_Löwdin_charge_e": 0.15, "back_bonds_an_atom": {"before": 5.0, "kept": 4.5, "broken": 0.5, "new": {"N": 0.2}}, "kept_back_bonds": {"to": "N", "length_Å": [2.242, 2.344], "ICOHP_eV": [-4.07, -3.29], "ICOBI": [0.582, 0.467]}}, {"atoms": "1 Hf, bonded to 4 H of the added atoms", "rise_Å": 0.69, "Bader_charge_e": [2.04, 2.28], "change_of_Löwdin_charge_e": 0.1, "back_bonds_an_atom": {"before": 5.0, "kept": 4.0, "broken": 1.0}, "kept_back_bonds": {"to": "N", "length_Å": [2.263, 2.381], "ICOHP_eV": [-3.99, -2.94], "ICOBI": [0.563, 0.422]}}, {"atoms": "2 Hf, bonded to 5 H of the added atoms", "rise_Å": 0.58, "Bader_charge_e": [2.04, 2.25], "change_of_Löwdin_charge_e": 0.06, "back_bonds_an_atom": {"before": 5.0, "kept": 3.0, "broken": 2.0}, "kept_back_bonds": {"to": "N", "length_Å": [2.262, 2.366], "ICOHP_eV": [-4.0, -3.13], "ICOBI": [0.564, 0.447]}}, {"atoms": "1 lifted N, bonded to 2 H of the added atoms", "rise_Å": 1.95, "Bader_charge_e": [-1.97, -1.34], "change_of_Löwdin_charge_e": 0.04, "back_bonds_an_atom": {"before": 5.0, "kept": 1.0, "broken": 4.0, "new": {"Hf": 1.0}}, "kept_back_bonds": {"to": "Hf", "length_Å": [2.265, 2.169], "ICOHP_eV": [-3.98, -4.86], "ICOBI": [0.562, 0.679]}}], "broken_back_bonds_in_the_cell": 8, "the_cell's_net_and_summed_absolute_moments_μB": {"after": [1.36, 1.3], "note": "1.3 of that last sum lies on the held atoms at the slab's back, and not in the modified layer."}}, "levels_eV": {"work_function_before_and_after": {"r²SCAN+rVV10": [2.45, 4.81], "RPBE": [2.22, 4.66], "rev-vdW-DF2": [2.84, 5.0]}, "its_change": {"r²SCAN+rVV10": 2.36, "RPBE": 2.44, "rev-vdW-DF2": 2.16}}, "other_structures": {"others_that_r²SCAN+rVV10_relaxed_to_within_0.01_to_0.2_eV_a_cell": 1, "some_with_other_sites_or_bonds (which needn't be the next lowest)": [{"r²SCAN+rVV10_energy_above_this_one_eV_a_cell": 0.43, "added_atoms": "8 H bonded to 3 Hf; 4 H bonded to 2 Hf; 4 H bonded to 2 Hf, with at least one of those over 0.6 Å above it. Broken bonds of the surface's own: 16."}, {"r²SCAN+rVV10_energy_above_this_one_eV_a_cell": 0.87, "added_atoms": "6 H bonded to 2 Hf; 5 H bonded to 3 Hf; 2 H bonded to 1 N; 2 H bonded to 2 Hf, with at least one of those over 0.6 Å above it; 1 H bonded to 3 Hf, with at least one of those over 0.6 Å above it. Broken bonds of the surface's own: 16. New ones: 1."}, {"r²SCAN+rVV10_energy_above_this_one_eV_a_cell": 3.45, "added_atoms": "12 H bonded to 2 Hf; 4 H bonded to 1 N. Broken bonds of the surface's own: 0."}]}, "structure": {"about": "Relaxed in r²SCAN+rVV10, in Cartesian Å, and without its 32 deepest atoms.", "cell": [[9.03, 0.0, 0.0], [0.0, 9.03, 0.0], [0.0, 0.0, 26.0]], "added": ["H 3.79 6.43 11.40", "H 2.57 5.33 11.38", "H 3.39 3.30 10.59", "H 5.66 3.33 10.58", "H 5.75 5.66 10.55", "H 1.11 1.10 10.54", "H 3.43 1.10 10.54", "H 5.58 7.98 10.51", "H 7.81 1.18 10.50", "H 5.60 1.16 10.48", "H 1.00 3.49 10.46", "H 7.87 7.93 10.39", "H 8.27 5.76 10.12", "H 0.96 7.62 10.12", "H 8.39 7.40 8.40", "H 0.62 6.17 8.34"], "others": ["N 3.20 5.86 10.79", "Hf 4.51 4.49 9.44", "Hf 2.27 2.24 9.38", "Hf 8.94 0.11 9.26", "Hf 6.66 6.84 9.26", "Hf 6.65 2.22 9.21", "Hf 4.56 0.12 9.20", "Hf 2.37 6.77 9.00", "Hf 0.03 4.38 8.93", "N 6.80 4.43 8.67", "N 2.34 9.00 8.66", "N 4.51 6.81 8.65", "N 2.30 4.49 8.64", "N 4.49 2.28 8.64", "N 8.98 2.26 8.64", "N 6.69 0.08 8.60", "Hf 6.75 4.51 6.61", "N 0.00 4.49 6.61", "Hf 2.26 0.01 6.61", "Hf 9.01 6.79 6.59", "N 2.28 6.77 6.58", "N 6.76 6.77 6.58", "Hf 4.50 2.27 6.58", "N 0.00 0.01 6.58", "Hf 4.54 6.78 6.57", "Hf 2.28 4.50 6.56", "Hf 6.76 0.01 6.56", "Hf 9.02 2.23 6.55", "N 4.51 0.02 6.55", "N 6.75 2.26 6.55", "N 2.25 2.25 6.54", "N 4.52 4.52 6.52"]}, "notes_on_the_results": {"doubts": ["It's magnetic in r²SCAN+rVV10 (1.3 μB over all atoms) but hardly or not at all in RPBE, so that may be r²SCAN's known excess of magnetism."]}, "run_times": ["r²SCAN+rVV10 relaxation of the starting surface in our DFT code, with other functionals' single points (64 atoms): 7,246 s on 16 vCPUs (Intel Xeon).", "r²SCAN+rVV10 relaxations of a gas in our DFT code, with other functionals' single points, 4 runs (1 to 4 atoms): 29 to 1,340 s each on 8 vCPUs (AMD EPYC, Intel Xeon).", "relaxations with the treatment undone, on the learned potential PET-MAD-S (1.6): 29 s on 32 vCPUs (AMD EPYC 9755).", "r²SCAN+rVV10 relaxations of the surfaces that products leave behind, in our DFT code, with other functionals' single points, 2 runs (63 to 79 atoms): 1,274 to 5,615 s each on 32 vCPUs (AMD EPYC, AMD EPYC 9755).", "basin hopping on the learned potentials PET-MAD-XS and PET-MAD-S (1.6), 4 runs (80 atoms): 1,379 to 2,642 s each on 16 vCPUs (AMD EPYC).", "random changes to structures, with no calculation: 9 s on 4 vCPUs (Intel Xeon).", "relaxations with a learned potential, and not DFT, 5 runs (80 atoms): 1 to 15 s each on one shared H100.", "r²SCAN+rVV10 relaxations of a coverage's candidates in our DFT code, with other functionals' single points, 2 runs (80 atoms): 4,257 to 7,285 s each on 32 vCPUs (AMD EPYC 9755, Intel Xeon 6975P-C)."]}